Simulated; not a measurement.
{"formula": "Sr2AlSbO6", "space_group": "Fm-3m", "property": "Seebeck coefficient against doping and temperature", "of": {"carriers": "holes"}, "method": {"name": "Boltzmann equation at a constant relaxation time, on r²SCAN's bands with spin–orbit coupling", "program": "The DFT code and BoltzTraP2 26.3.1"}, "notes": ["BoltzTraP2 interpolated the bands from 66 k-points that symmetry leaves distinct, and misses further points near the edges by about 1 meV.", "Each mass is that of one parabolic band with as many holes and the same conductivity or Seebeck coefficient.", "While one sign of carrier conducts, the coefficient depends on how the relaxation time changes with energy, and not on its length. The second set of values has scattering in proportion to the density of states, which in doped crystals missed measurements by more, nearly always falling short, and sometimes had the wrong sign.", "Doping only moves the Fermi level in the static crystal's bands, which is crude at 10²¹ per cm³. Phonon drag and polarons are left out, and whether the crystal can be so doped or so heated isn't calculated.", "The remaining notes are on the crystal's structure and ground state.", "The gap in r²SCAN is typically 20 to 30% too narrow, by our tests."], "caution": "Some of these results are doubtful; see the notes after them.", "values": {"net_doping_per_cm3": [1e+18, 1e+19, 1e+20, 1e+21], "seebeck_coefficient_microvolt_per_K": {"300 K": [705, 507, 312, 138], "600 K": [792, 593, 396, 203], "900 K": [831, 633, 434, 238]}, "seebeck_coefficient_with_scattering_by_density_of_states_microvolt_per_K": {"300 K": [631, 433, 244, 101], "600 K": [747, 549, 353, 174], "900 K": [801, 603, 405, 215]}, "conductivity_over_relaxation_time_1e18_per_ohm_m_s": {"300 K": [0.016, 0.16, 1.6, 16], "600 K": [0.016, 0.16, 1.6, 15], "900 K": [0.015, 0.15, 1.5, 15]}, "fermi_level_below_the_valence_band_top_eV": {"300 K": [-0.14, -0.08, -0.02, 0.07], "600 K": [-0.34, -0.22, -0.1, 0.04], "900 K": [-0.56, -0.38, -0.2, -0.01]}, "conductivity_mass_in_electron_masses": {"300 K": [1.7, 1.7, 1.7, 1.8], "600 K": [1.8, 1.8, 1.8, 1.8], "900 K": [1.9, 1.9, 1.9, 1.9]}, "seebeck_mass_in_electron_masses": {"300 K": [5.1, 5.1, 5.2, 5.4], "600 K": [5.0, 5.0, 5.0, 4.9], "900 K": [4.5, 4.5, 4.5, 4.4]}, "highest_power_factor_over_relaxation_time_1e10_W_per_m_K2_s": {"300 K": 31, "600 K": 64, "900 K": 83}, "doping_at_that_power_factor_per_cm3": {"300 K": 1e+21, "600 K": 1e+21, "900 K": 1e+21}, "seebeck_coefficient_at_that_power_factor_microvolt_per_K": {"300 K": 138, "600 K": 203, "900 K": 238}, "gap_of_these_bands_eV": 3.14}, "structure": {"cell": {"a": 7.771}, "sites": [["Sr", "8c", 0.25, 0.25, 0.25], ["Al", "4a", 0, 0, 0], ["Sb", "4b", 0.5, 0.5, 0.5], ["O", "24e", 0.2464, 0, 0]], "relaxed_in": "r²SCAN", "starting_structure": "a calculated one from the Open Quantum Materials Database"}, "ground_state": {"method": "r²SCAN", "program": "dft", "energy_above_hull_meV_per_atom": 0, "magnetic_order": "none"}, "notes_on_the_results": {"notes": ["The bands have a gap of 3.14 eV, against a gap of 3.14 eV without spin–orbit coupling.", "Within 0.3 eV of their top, the valence bands have maxima at Γ (one valley, shared by 2 bands) and at Γ (one valley, 0.02 eV lower).", "The highest power factor is sought among the dopings of 10¹⁷ to 10²¹ per cm³ that give the coefficient the carriers' own sign, and leave the Fermi level within 0.5 eV of the gap. At 300, 600 and 900 K it is still rising at one of those limits."], "on_the_method": {"known_error": "In our only tests with gaps over 1 eV in r²SCAN, on three oxides and TiCoSb, whose gaps reach 2.2 eV, it fell short of all 14 measured coefficients, typically by a third."}}, "run_times": {"this_property": ["r²SCAN+SOC single point with band energies, 2 runs (10 atoms, 5×5×5 k-mesh): 9 s (bands at 10 k-points) and 12 s (bands at 20 k-points) on 4 vCPUs (AMD EPYC).", "r²SCAN+SOC single point with band energies (10 atoms, 5×5×5 k-mesh, bands at 64 k-points): 9 s on 16 vCPUs (AMD EPYC).", "BoltzTraP2, band interpolation and Boltzmann transport (10 atoms, 7 bands, 66 irreducible k-points): 6 s on 4 vCPUs (AMD EPYC).", "BoltzTraP2, band interpolation and search for valleys (10 atoms, 7 bands, 66 irreducible k-points): 3 s on 4 vCPUs (AMD EPYC).", "Together these used 4.4 vCPU-minutes."]}}